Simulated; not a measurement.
{"material": "amorphous Al₆₀La₃₄Ta₆ oxide", "family": "amorphous high-κ oxides", "design": {"base": "Al", "second": "Ta", "second_percent": 6, "third": "La", "third_percent": 34, "fourth": null, "fourth_percent": 0, "nitrogen": 0}, "nominal_atomic_percent": {"Al": 23.44, "La": 13.28, "O": 60.94, "Ta": 2.34}, "method": "One cell of this glass, which learned potentials quenched from the melt and DFT then relaxed. One cell's values scatter about the glass's. Springs kept the hot anions from pairing. So fast a quench leaves more disorder than a real glass has, and the composition may really crystallise or unmix. VASP then calculated the cells in r²SCAN+rVV10 at one k-point, without spin. A cell counts as relaxed if no force is over 0.15 eV/Å. A learned potential proposes how the ions follow a strain or a field, and directions in which it slides are pinned. That can leave one cell's modulus a fifth too high. The moduli are Voigt's averages, an upper bound. Neighbours are counted within 1.32 times the cation's usual distance to its three nearest anions, and their means are over the cations. The mean bond length averages each kind of bond's median. The formation energy is from the elements' crystals and molecules, whose runs had their own cutoff and k-meshes, with no correction. The electrons' responses are plain r²SCAN's. The spectrum is of independent electrons on a finer mesh, with the empty bands raised by HSE06's shift. Tauc's line is fitted where α is 30,000 to 200,000 per cm, and no gap is given where it ends well below the cells' lowest transitions. The index is at 633 nm, from ε∞ in a finite field, with that spectrum's dispersion.", "check_against_measurements": {"summary": "Against measurements on dense films and bulk glasses of oxides and oxynitrides, this method's mean error, and its root-mean-square error in a change, were: density 1% low and 5% (45 cases); Young's modulus 18% low and 21% (29 cases); index 1% high and 3% (34 cases); dielectric constant κ 3% low and 37% (76 cases); Tauc gap 13% low and 23% (31 cases, and 1 with no value). Over amorphous materials of all sorts, they were 1% high and 2% for 50 bond lengths, and 1% high and 13% for 53 coordination numbers. No formation energy or thermal conductivity was compared.", "properties": {"density": {"bar": "met", "least_change_taken_as_resolved": "12%"}, "Young's modulus": {"bar": "missed, with an error in a change of 21% (23% among films), against a bar of 11% and 64% for predicting no change", "least_change_taken_as_resolved": "26%"}, "refractive index": {"bar": "missed, with an error in a change of 4.1% among films, against a bar of 3.5% and 19% for predicting no change", "least_change_taken_as_resolved": "7%"}, "dielectric constant κ": {"bar": "missed, with an error in a change of 37% (45% among films), against a bar of 15% and 90% for predicting no change", "least_change_taken_as_resolved": "57%"}, "Tauc gap": {"bar": "missed, with an error in a change of 23%, against a bar of 9% and 39% for predicting no change", "least_change_taken_as_resolved": "26%"}, "mean bond length": {"bar": "missed, with an error in a change of 2.7% among films, against a bar of 2% and 22% for predicting no change", "least_change_taken_as_resolved": "4%"}, "mean coordination number": {"bar": "missed, with an error in a change of 13% (15% among films), against a bar of 10% and 69% for predicting no change", "least_change_taken_as_resolved": "17%"}}}, "known_limit": "In the comparison with measurements, five of nine films with much La or Zr had a calculated κ of 1.6 to 1.8 times the measured one, though two of LaLuO₃ had a third too little. So a rise in κ that comes from adding either may not be real.", "atoms_in_the_cell": {"Al": 23, "La": 13, "O": 59, "Ta": 2}, "density_g_per_cm3": 4.651, "youngs_modulus_gpa": 87.863, "mean_coordination": 5.316, "mean_bond_length_angstrom": 2.131, "formation_energy_ev_per_atom": -3.41, "static_dielectric_constant": 14.327, "refractive_index": 1.821, "tauc_gap_ev": 5.87, "bulk_modulus_gpa": 61.984, "shear_modulus_gpa": 34.763, "electronic_dielectric_constant": 3.243, "hse06_gap_between_levels_at_gamma_ev": 5.235, "failures": [], "structure_from_the_learned_potential": {"cubic_cell_side_angstrom": 10.996, "positions_angstrom": {"Al": [[10.331, 2.327, 0.678], [2.265, 2.558, 6.778], [8.641, 7.803, 0.419], [7.304, 4.475, 9.713], [2.577, 10.429, 7.134], [1.254, 5.306, 5.135], [2.302, 4.813, 9.24], [1.038, 10.429, 4.738], [4.393, 3.304, 10.674], [6.332, 0.266, 4.084], [9.127, 2.553, 8.933], [9.293, 3.692, 3.62], [7.534, 10.112, 9.967], [1.942, 1.159, 2.166], [3.519, 6.312, 7.054], [10.164, 5.195, 9.948], [7.97, 2.465, 6.076], [4.401, 2.59, 2.862], [10.199, 10.359, 10.947], [5.689, 4.611, 7.794], [8.83, 5.072, 1.502], [4.884, 3.43, 5.666], [0.678, 7.782, 6.239]], "La": [[1.886, 1.288, 9.845], [5.508, 1.142, 8.288], [7.287, 2.02, 1.184], [4.92, 10.312, 1.246], [9.457, 10.978, 3.176], [6.07, 5.585, 2.661], [0.669, 8.038, 9.4], [1.609, 4.446, 1.829], [10.645, 7.325, 3.08], [5.466, 8.325, 8.54], [8.793, 6.034, 6.727], [3.61, 8.461, 4.638], [9.031, 10.116, 7.046]], "O": [[9.782, 9.046, 1.089], [7.492, 1.15, 5.045], [9.231, 10.1, 9.502], [4.064, 8.382, 10.704], [4.183, 1.734, 9.962], [2.684, 10.484, 5.361], [7.212, 8.538, 10.682], [8.667, 1.701, 7.49], [5.105, 3.148, 1.301], [2.86, 4.146, 10.779], [4.052, 10.317, 8.083], [1.668, 8.909, 7.361], [7.434, 5.026, 0.333], [1.56, 3.688, 5.619], [9.07, 4.398, 8.791], [10.539, 2.163, 9.836], [7.656, 2.666, 9.91], [6.873, 5.732, 8.351], [6.499, 0.268, 10.764], [3.946, 5.928, 1.606], [6.436, 3.323, 6.689], [5.009, 1.018, 3.23], [9.712, 2.332, 2.569], [1.727, 0.954, 7.428], [0.822, 10.178, 10.35], [8.981, 3.659, 5.324], [3.32, 6.192, 8.761], [1.351, 7.022, 0.747], [9.467, 0.743, 0.742], [10.057, 4.198, 0.444], [1.733, 5.919, 3.55], [7.204, 10.967, 2.555], [3.219, 8.762, 2.343], [10.468, 10.865, 5.388], [5.908, 9.795, 4.953], [0.956, 0.086, 3.114], [5.061, 3.763, 3.997], [10.272, 7.95, 7.363], [0.72, 5.535, 9.312], [0.908, 8.635, 4.667], [6.862, 10.192, 8.336], [1.009, 2.147, 1.03], [3.061, 0.418, 1.076], [7.499, 8.162, 6.643], [10.75, 6.289, 5.387], [5.476, 3.972, 9.411], [9.601, 6.832, 10.27], [2.296, 3.373, 8.317], [2.073, 6.546, 6.163], [4.453, 4.891, 6.597], [2.682, 2.599, 2.9], [7.84, 4.049, 2.653], [5.643, 7.725, 3.461], [7.381, 6.255, 4.794], [8.689, 8.787, 4.155], [3.981, 2.156, 6.376], [4.59, 7.595, 6.576], [8.522, 6.789, 1.863], [10.216, 5.005, 2.862]], "Ta": [[3.135, 7.472, 1.037], [7.06, 8.146, 4.775]]}}, "structure_relaxed_by_dft": {"cubic_cell_side_angstrom": 11.004, "positions_angstrom": {"Al": [[10.332, 2.335, 0.675], [2.264, 2.551, 6.786], [8.646, 7.808, 0.415], [7.314, 4.487, 9.73], [2.589, 10.437, 7.143], [1.254, 5.304, 5.136], [2.315, 4.819, 9.244], [1.033, 10.445, 4.747], [4.411, 3.307, 10.688], [6.332, 0.266, 4.078], [9.143, 2.561, 8.936], [9.292, 3.691, 3.626], [7.545, 10.111, 9.969], [1.935, 1.181, 2.184], [3.53, 6.307, 7.048], [10.175, 5.201, 9.956], [7.975, 2.456, 6.086], [4.406, 2.604, 2.869], [10.214, 10.366, 10.953], [5.703, 4.6, 7.802], [8.831, 5.077, 1.504], [4.888, 3.422, 5.676], [0.684, 7.783, 6.238]], "La": [[1.889, 1.31, 9.864], [5.536, 1.145, 8.315], [7.296, 2.02, 1.19], [4.914, 10.353, 1.227], [9.467, 10.986, 3.168], [6.07, 5.579, 2.651], [0.667, 8.049, 9.411], [1.611, 4.467, 1.816], [10.647, 7.331, 3.076], [5.445, 8.331, 8.557], [8.796, 6.034, 6.719], [3.598, 8.463, 4.644], [9.04, 10.102, 7.051]], "O": [[9.789, 9.054, 1.085], [7.486, 1.142, 5.055], [9.245, 10.087, 9.511], [4.06, 8.405, 10.702], [4.198, 1.729, 9.988], [2.68, 10.497, 5.368], [7.213, 8.542, 10.691], [8.658, 1.69, 7.508], [5.114, 3.157, 1.31], [2.871, 4.141, 10.782], [4.062, 10.322, 8.096], [1.674, 8.912, 7.36], [7.428, 5.052, 0.343], [1.546, 3.683, 5.633], [9.089, 4.405, 8.793], [10.555, 2.175, 9.847], [7.685, 2.682, 9.936], [6.888, 5.725, 8.359], [6.506, 0.269, 10.749], [3.939, 5.939, 1.606], [6.441, 3.307, 6.701], [5.013, 1.029, 3.224], [9.683, 2.327, 2.556], [1.735, 0.948, 7.452], [0.828, 10.184, 10.352], [8.981, 3.658, 5.334], [3.332, 6.2, 8.759], [1.337, 7.045, 0.776], [9.477, 0.743, 0.731], [10.049, 4.2, 0.443], [1.741, 5.927, 3.553], [7.211, 10.983, 2.547], [3.254, 8.785, 2.345], [10.467, 10.865, 5.397], [5.894, 9.797, 4.923], [0.946, 0.108, 3.129], [5.068, 3.774, 4.006], [10.286, 7.942, 7.362], [0.735, 5.54, 9.347], [0.903, 8.65, 4.668], [6.869, 10.192, 8.339], [0.997, 2.158, 1.048], [3.053, 0.441, 1.092], [7.505, 8.163, 6.646], [10.763, 6.298, 5.384], [5.493, 3.966, 9.424], [9.61, 6.836, 10.278], [2.305, 3.379, 8.318], [2.078, 6.546, 6.164], [4.464, 4.882, 6.609], [2.686, 2.626, 2.899], [7.844, 4.051, 2.653], [5.621, 7.686, 3.491], [7.423, 6.258, 4.778], [8.678, 8.811, 4.144], [3.978, 2.151, 6.381], [4.61, 7.582, 6.565], [8.537, 6.797, 1.865], [10.223, 5.002, 2.86]], "Ta": [[3.134, 7.492, 1.039], [7.057, 8.144, 4.781]]}}, "run_times": ["melt and quench on the learned potential PET-MAD-S 1.6 (with VASP's single points, to correct its pressure), 6 runs (97 to 103 atoms): 4,574 to 7,200 s each on 4 vCPUs (AMD EPYC).", "r²SCAN+rVV10 relaxation in VASP, 6 runs (97 to 103 atoms): 240 to 1,425 s each on 16 vCPUs (AMD EPYC, Intel Xeon).", "r²SCAN response to a field in VASP, 4 runs (97 to 98 atoms): 1,401 to 4,226 s each on 16 vCPUs (AMD EPYC, Intel Xeon).", "r²SCAN+rVV10 force constants in VASP, 4 runs (97 to 98 atoms): 694 to 1,811 s each on 16 vCPUs (AMD EPYC).", "r²SCAN+rVV10 elastic constants in VASP, 6 runs (97 to 103 atoms): 950 to 2,635 s each on 16 vCPUs (AMD EPYC, Intel Xeon).", "HSE06 levels in VASP, 4 runs (97 to 98 atoms): 152 to 279 s each on 16 vCPUs (AMD EPYC, Intel Xeon).", "r²SCAN optical spectrum in VASP, 4 runs (97 to 98 atoms): 542 to 1,308 s each on 16 vCPUs (AMD EPYC, Intel Xeon)."]}